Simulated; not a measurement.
{"formula": "Ca2NdBiO6", "space_group": "R3", "property": "relaxed structure and formation energy", "method": {"name": "r²SCAN", "program": "our DFT code", "known_error": "On compounds of trivalent lanthanides with 4f in the core in our tests, it missed measured volumes by 1.5% and five formation enthalpies by 0.1 eV per atom on average. Its competing phases and elements may have used any of our builds. Put on one zero, their energies agreed within 0.13 meV per atom in nine of ten, but about one magnetic run in fifty ended in another state."}, "notes": ["A learned potential took the relaxation's first steps, and DFT finished it. No distortion of lower symmetry was looked for, except any that an order of spins or orbitals brings, so the crystal may be unstable against one.", "The values with spin–orbit coupling rest on a further run, with no atom moved. All the others leave it out. In our tests on four compounds of Pb, formation energies lay 0.12 eV per atom below measured enthalpies on average without the coupling, and 0.03 below with it.", "The hull is built from a list of measured and predicted phases of these elements, in the same method. Most of those were relaxed by a learned potential and then loosely by DFT, which in a few left the potential's cell as it was.", "A label such as Ca1 counts that element's sites, in the structure's order.", "The formation energy is relative to fcc Ca, double hcp Nd, rhombohedral Bi and O₂ molecules.", "Our list of phases has no other structure of this formula, so none was compared.", "Nd is calculated as trivalent, with its 4f electrons held in the core, so their moment and levels are left out. Its PAW file is pslibrary's, regenerated with an added f projector that was set by agreement with VASP.", "Holding 4f in the core leaves false steps in formation energy from one lanthanide to the next. In our tests against measurement, and relative to La₂O₃, the sesquioxides in plain r²SCAN are bound too weakly by 0.4 eV for each Pr, 0.25 for Nd and 0.1 for Sm, and too strongly by up to 0.1 for Tb to Er and 0.2 for Tm. Gd's and Lu's, with 4f in the valence, are 0.15 and 0.2 too weak on that scale. The steps are smaller in alloys. The energy above the hull mostly cancels these steps. A frozen 4f shell overstates the lanthanides' contraction. In our r²SCAN tests against measured cells, insulators' volumes were typically 2% too large with Pr or Nd and 1 to 2% too small with Dy to Tm, against 0.5% too large with Y, La or Lu.", "The gap in r²SCAN is usually too narrow, but the 4f levels that are left out, above all Pr's and Tb's, can really lie inside a wide gap, and make the real one narrower still.", "Its values with spin–orbit coupling are our DFT code's without it, plus the changes that VASP finds in r²SCAN, since our DFT code can't add it with our PAW files that hold 4f electrons in the core."], "structure": {"cell": {"a": 5.84, "c": 15.187}, "sites": [["Ca", "3a", 0, 0, 0], ["Ca", "3a", 0, 0, 0.4955], ["Nd", "3a", 0, 0, 0.2196], ["Bi", "3a", 0, 0, 0.7093], ["O", "9b", 0.0483, 0.3367, 0.7766], ["O", "9b", 0.0617, 0.6794, 0.2838]], "relaxed_in": "r²SCAN", "before_relaxation": {"source": "a calculated one from the Alexandria database", "space_group": "R3", "cell": {"a": 5.894, "c": 15.381}, "sites": [["Ca", "3a", 0, 0, 0], ["Ca", "3a", 0, 0, 0.4957], ["Nd", "3a", 0, 0, 0.2191], ["Bi", "3a", 0, 0, 0.709], ["O", "9b", 0.0491, 0.3406, 0.7766], ["O", "9b", 0.0599, 0.6802, 0.2827]]}}, "values": {"formation_energy_eV_per_atom": -2.586, "energy_above_hull_meV_per_atom": 25, "band_gap_eV": 2.65, "gap_is_direct": false, "least_direct_gap_eV": 2.88, "density_g_per_cm3": 5.88, "volume_Å3_per_atom": 14.95, "magnetic_order_without_4f_moments": "none", "formation_energy_with_spin_orbit_eV_per_atom": -2.546, "band_gap_with_spin_orbit_eV": 2.63, "least_direct_gap_with_spin_orbit_eV": 2.89, "dimensions_of_bonding": 3, "is_polar": true, "nearest_neighbours_Å": {"Bi–O": 2.11, "Nd–O": 2.29, "Ca–O": 2.3}, "neighbours": {"Ca1": "6 O (3 at 2.30 and 3 at 2.46 Å) [CaO₆ octahedron, angles 75 to 110°]", "Ca2": "6 O (3 at 2.36 and 3 at 2.46 Å) [CaO₆ octahedron, angles 70 to 109°]", "Nd": "6 O (3 at 2.29 and 3 at 2.46 Å) [NdO₆ octahedron, angles 79 to 103°]", "Bi": "6 O (3 at 2.11 and 3 at 2.14 Å) [BiO₆ octahedron, angles 82 to 98°]", "O1": "1 Bi at 2.11 Å, 2 Ca at 2.36 and 2.46 Å and 1 Nd at 2.46 Å", "O2": "1 Bi at 2.14 Å, 1 Nd at 2.29 Å and 2 Ca at 2.30 and 2.46 Å"}, "shortest_distances_of_other_pairs_Å": {"Ca–Bi": 3.25, "Ca–Nd": 3.33}, "lowest_mixture_of_other_formulas": [{"formula": "Ca4Bi2O9", "space_group": "P2_1/c", "share_of_atoms": 0.5, "formation_energy_eV_per_atom": -2.258, "structure_is_by_analogy": true}, {"formula": "Nd3BiO7", "space_group": "Cmcm", "share_of_atoms": 0.367, "formation_energy_eV_per_atom": -2.871, "structure_is_by_analogy": true}, {"formula": "CaO", "space_group": "Fm-3m", "share_of_atoms": 0.133, "formation_energy_eV_per_atom": -3.219, "structure_is_from": "the Materials Project"}], "energy_above_that_mixture_meV_per_atom": 25}, "notes_on_the_results": {"notes": ["Through its 6 O, Ca1 shares a face with 1 Nd, edges with 3 Bi, and corners with 6 Ca (Ca–O–Ca 120 to 127°) and 3 Nd. Through its 6 O, Ca2 shares a face with 1 Bi, edges with 3 Nd, and corners with 6 Ca (Ca–O–Ca 120 to 127°) and 3 Bi. Through its 6 O, Nd shares a face with 1 Ca, edges with 3 Ca, and corners with 3 Ca and 6 Bi. Through its 6 O, Bi shares a face with 1 Ca, edges with 3 Ca, and corners with 3 Ca and 6 Nd.", "No moments survive from a start with parallel spins.", "The band gap is indirect, from a point near k = (0.53, −0.36, 0.14) to Γ. The least direct gap lies at the zone-boundary point k = (0, 0.5, 1). Here k is in the reciprocal axes of the conventional cell.", "In VASP's r²SCAN, the gap with spin–orbit coupling is 2.62 eV, against 2.64 eV without it."]}, "run_times": {"relaxation_and_ground_state": ["The learned potential PET-OMat, first guess at the structure, which DFT may not use (10 atoms): 9 s on 4 vCPUs (AMD EPYC).", "Our DFT code, r²SCAN single point, 2 runs (10 atoms): 12 s (4×4×4 k-mesh, spin-polarised) and 18 s (320 k-points) on 4 vCPUs (Intel Xeon).", "Our DFT code, r²SCAN relaxation (10 atoms, 4×4×4 k-mesh, 6 steps): 29 s on 4 vCPUs (AMD EPYC).", "Our DFT code, r²SCAN single point with band energies, 3 runs (10 atoms, 4×4×4 k-mesh): from 10 s (bands at 15 k-points) to 17 s (bands at 81 k-points) on 4 vCPUs (Intel Xeon), summing to 39 s."]}}